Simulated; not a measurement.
{"material": "amorphous Ti₀.₉Zr₀.₁O₂ on GaP", "family": "amorphous insulators on silicon, germanium and other cubic channels", "design": {"channel": "GaP", "host": "Ti", "guest": "Zr", "share": 0.1, "nitrogen": 0}, "what": "one periodic stack of amorphous Ti₀.₉Zr₀.₁O₂ and GaP(001), with two interfaces", "formula": "Ga48Ti36Zr4O92P40", "method": "A stack is periodic, with two abrupt interfaces on GaP(001), and has no native oxide, interlayer, hydrogen or fixed charge. Both of the channel's faces end in Ga. The insulator has just enough extra anions to take the electrons of the faces' cut bonds. The insulator was melted and quenched between the faces by the learned potential PET-MAD, with every mass set to 25 u, under restraints that keep the channel whole, its back bonds free of anions, the anions apart and the film unpolarised. Then r²SCAN relaxed it for up to about eight steps at one k-point, with the channel's inner planes held, and lined up the two sides by the potentials at their atoms. The insulator's edges are medians over 6 cells of the glass alone, which PET-MAD quenched and r²SCAN relaxed. They are from PBE0 with 1/ε∞ of exact exchange, in one snapshot of PET-MAD's zero-point and 300 K vibrations. The channel's edges are HSE06's at r²SCAN's lattice, with the valence edge raised as spin–orbit coupling raises r²SCAN's. The code is our DFT code, but for the channel's lattice and spin–orbit shift and the glass's ε∞, which are VASP's.", "check_against_measurements": {"summary": "This method failed its check, against internal photoemission from one group on 12 channels and photoemission from seven groups on silicon. Between channels, a change in the insulator's conduction edge over the channel's valence edge was 0.68 eV off (root mean square), where 0.5 was allowed and predicting no change gives 0.70. A change of insulator was 0.69 eV off for electrons, against 0.64, and 0.87 for holes, against 0.92. Without silica, both were about twice as far off as predicting no change. Against internal photoemission, the conduction edges of insulators other than silica lay 0.5 eV too low on silicon, on average, and 0.5 eV too high on germanium. Barriers for holes were 0.7 eV too high on average, and Al₂O₃'s and HfO₂'s on silicon 0.9 to 2.3 eV too high. Nine of the alloy channels weren't compared, SiGe among them. The channel's gap, which the barrier for electrons subtracts, is unchecked, as are the density, the permittivity and the bonds.", "properties": {}}, "caveats": ["The potential feels no long-range field, and it sets where the ions near the interface end up, and so the interface's dipole. Melting eight pairs again in r²SCAN moved their mean barriers by up to 0.7 eV, and the standard errors leave that out.", "A stack has a gap if r²SCAN gives it over 0.3 eV at its one k-point. The others are averaged in, and the mean is unsound if they are the majority.", "By our own rule, a cell is partly crystallised if its cations' strongest Bragg peak is over half a perfect crystal's. Glassy ones have 0.15 to 0.4 of it, and some lie between.", "The hybrid's gaps of these glasses can miss those of real films by about 2 eV either way. Silica's is 9.9 eV against a measured 8.9 (Afanas'ev and Stesmans, 2000)."], "this_stack": {"electron_barrier_ev": 0.264, "hole_barrier_ev": 2.334, "r2scan_gap_at_one_k_point_ev": 1.602}, "mean_of_all_stacks": {"electron_barrier_ev": 0.185, "hole_barrier_ev": 2.413, "percent_with_a_gap": 100.0}, "partly_crystallised": false, "strongest_bragg_peak_of_the_cations": 0.32, "mean_atom_of_the_channel_faces": {"bonds_to_insulator_anions": 1.938, "bonds_to_insulator_cations": 0.125, "bonds_along_the_face": 0.0, "share_with_under_four_bonds": 0.062}, "largest_force_left_ev_angstrom": 0.126, "quench_ps": 13.8, "structure_from_learned_potential": {"lattice_angstrom": [[10.9, 0.0, 0.0], [0.0, 10.9, 0.0], [0.0, 0.0, 30.233]], "sites_fractional": [["Ga", 0.0425, 0.0242, 0.4502], ["Ga", 0.2459, 0.2532, 0.442], ["Ga", 0.9914, 0.4947, 0.4492], ["Ga", 0.2144, 0.7027, 0.4581], ["Ga", 0.5121, 0.0321, 0.4483], ["Ga", 0.7613, 0.2667, 0.449], ["Ga", 0.4574, 0.4705, 0.4523], ["Ga", 0.7488, 0.7389, 0.4508], ["P", 0.117, 0.3772, 0.4016], ["P", 0.3767, 0.1295, 0.4011], ["P", 0.1325, 0.867, 0.4093], ["P", 0.3656, 0.6201, 0.4081], ["P", 0.6193, 0.3805, 0.4085], ["P", 0.8803, 0.1231, 0.4091], ["P", 0.6251, 0.8775, 0.4094], ["P", 0.8694, 0.6205, 0.4039], ["Ga", 0.9967, 0.2468, 0.36], ["Ga", 0.2501, 0.994, 0.361], ["Ga", 0.9992, 0.7516, 0.3623], ["Ga", 0.2481, 0.5, 0.3597], ["Ga", 0.5036, 0.2543, 0.3595], ["Ga", 0.7518, 0.9988, 0.3626], ["Ga", 0.4977, 0.7496, 0.3636], ["Ga", 0.7457, 0.4991, 0.3603], ["P", 0.125, 0.125, 0.3155], ["P", 0.375, 0.375, 0.3155], ["P", 0.125, 0.625, 0.3155], ["P", 0.375, 0.875, 0.3155], ["P", 0.625, 0.125, 0.3155], ["P", 0.875, 0.375, 0.3155], ["P", 0.625, 0.625, 0.3155], ["P", 0.875, 0.875, 0.3155], ["Ga", 0.0, 0.0, 0.2704], ["Ga", 0.25, 0.25, 0.2704], ["Ga", 0.0, 0.5, 0.2704], ["Ga", 0.25, 0.75, 0.2704], ["Ga", 0.5, 0.0, 0.2704], ["Ga", 0.75, 0.25, 0.2704], ["Ga", 0.5, 0.5, 0.2704], ["Ga", 0.75, 0.75, 0.2704], ["P", 0.125, 0.375, 0.2253], ["P", 0.375, 0.125, 0.2253], ["P", 0.125, 0.875, 0.2253], ["P", 0.375, 0.625, 0.2253], ["P", 0.625, 0.375, 0.2253], ["P", 0.875, 0.125, 0.2253], ["P", 0.625, 0.875, 0.2253], ["P", 0.875, 0.625, 0.2253], ["Ga", 0.0, 0.25, 0.1803], ["Ga", 0.25, 0.0, 0.1803], ["Ga", 0.0, 0.75, 0.1803], ["Ga", 0.25, 0.5, 0.1803], ["Ga", 0.5, 0.25, 0.1803], ["Ga", 0.75, 0.0, 0.1803], ["Ga", 0.5, 0.75, 0.1803], ["Ga", 0.75, 0.5, 0.1803], ["P", 0.125, 0.125, 0.1352], ["P", 0.375, 0.375, 0.1352], ["P", 0.125, 0.625, 0.1352], ["P", 0.375, 0.875, 0.1352], ["P", 0.625, 0.125, 0.1352], ["P", 0.875, 0.375, 0.1352], ["P", 0.625, 0.625, 0.1352], ["P", 0.875, 0.875, 0.1352], ["Ga", 0.0048, 0.0001, 0.0915], ["Ga", 0.2502, 0.2449, 0.0877], ["Ga", 0.0004, 0.4994, 0.0912], ["Ga", 0.2534, 0.748, 0.0926], ["Ga", 0.4991, 0.004, 0.0863], ["Ga", 0.7511, 0.2471, 0.0904], ["Ga", 0.5032, 0.4995, 0.0911], ["Ga", 0.7468, 0.7511, 0.0893], ["P", 0.1131, 0.3714, 0.0435], ["P", 0.3725, 0.1283, 0.0376], ["P", 0.1303, 0.8708, 0.0502], ["P", 0.3803, 0.6321, 0.0461], ["P", 0.6184, 0.3673, 0.0477], ["P", 0.8864, 0.1291, 0.0466], ["P", 0.6267, 0.8746, 0.041], ["P", 0.8728, 0.6189, 0.0467], ["Ga", 0.9703, 0.2683, 0.994], ["Ga", 0.2497, 0.9808, 0.9991], ["Ga", 0.994, 0.7539, 0.0085], ["Ga", 0.271, 0.4783, 0.0131], ["Ga", 0.4787, 0.2865, 0.994], ["Ga", 0.7823, 0.9858, 0.0037], ["Ga", 0.4826, 0.7642, 0.9961], ["Ga", 0.7468, 0.4855, 0.0055], ["O", 0.9544, 0.943, 0.8089], ["O", 0.9535, 0.6349, 0.8506], ["O", 0.3826, 0.1409, 0.6935], ["O", 0.1292, 0.0139, 0.956], ["O", 0.1357, 0.1574, 0.4725], ["O", 0.2425, 0.2408, 0.5462], ["O", 0.722, 0.7329, 0.8879], ["Ti", 0.6672, 0.0899, 0.5331], ["Ti", 0.6394, 0.6038, 0.9136], ["O", 0.5302, 0.8975, 0.8569], ["Ti", 0.6342, 0.1392, 0.9232], ["O", 0.9855, 0.2024, 0.6593], ["Ti", 0.2965, 0.7145, 0.6772], ["O", 0.0589, 0.9117, 0.6545], ["O", 0.818, 0.0366, 0.5239], ["O", 0.0421, 0.4648, 0.6442], ["Ti", 0.0004, 0.0534, 0.6825], ["O", 0.6288, 0.1519, 0.4764], ["O", 0.0957, 0.8249, 0.8773], ["Zr", 0.5067, 0.2618, 0.7109], ["Ti", 0.6818, 0.9913, 0.6759], ["Ti", 0.6217, 0.8451, 0.5944], ["Ti", 0.9075, 0.894, 0.5285], ["Ti", 0.8929, 0.8338, 0.6276], ["O", 0.2626, 0.2774, 0.8832], ["O", 0.0131, 0.8108, 0.5777], ["O", 0.5932, 0.3497, 0.6558], ["O", 0.3472, 0.3524, 0.4758], ["O", 0.2483, 0.484, 0.5728], ["O", 0.2478, 0.6056, 0.7178], ["O", 0.4428, 0.561, 0.7766], ["O", 0.9519, 0.2583, 0.7782], ["O", 0.0015, 0.5383, 0.9328], ["O", 0.9623, 0.5275, 0.5556], ["Ti", 0.5864, 0.0642, 0.8132], ["Zr", 0.1061, 0.5673, 0.5969], ["Ti", 0.9096, 0.4188, 0.9136], ["Zr", 0.0515, 0.0948, 0.7846], ["Ti", 0.8346, 0.8939, 0.7669], ["O", 0.7746, 0.4383, 0.8077], ["O", 0.5694, 0.2777, 0.9436], ["O", 0.6694, 0.6563, 0.495], ["O", 0.8754, 0.8152, 0.4803], ["O", 0.7029, 0.164, 0.785], ["O", 0.1925, 0.7139, 0.6278], ["Ti", 0.7711, 0.7129, 0.6988], ["Ti", 0.7812, 0.3095, 0.7662], ["O", 0.7548, 0.4835, 0.9006], ["Ti", 0.6322, 0.3475, 0.5959], ["O", 0.5137, 0.744, 0.9362], ["O", 0.7099, 0.8744, 0.7229], ["O", 0.1617, 0.3756, 0.7347], ["O", 0.4738, 0.3279, 0.5728], ["Ti", 0.0837, 0.3818, 0.7856], ["Zr", 0.3198, 0.0189, 0.7341], ["Ti", 0.3426, 0.3738, 0.5418], ["O", 0.8436, 0.9893, 0.6511], ["O", 0.9825, 0.5139, 0.7731], ["O", 0.9085, 0.8853, 0.9835], ["O", 0.595, 0.5336, 0.6045], ["O", 0.359, 0.8727, 0.9743], ["O", 0.3079, 0.9025, 0.5797], ["O", 0.1008, 0.5937, 0.4777], ["O", 0.3116, 0.7391, 0.822], ["Ti", 0.6289, 0.7656, 0.8413], ["O", 0.0127, 0.3838, 0.861], ["Ti", 0.4475, 0.8949, 0.914], ["O", 0.6467, 0.1348, 0.6976], ["O", 0.7173, 0.7885, 0.6464], ["O", 0.7137, 0.1097, 0.8687], ["Ti", 0.0758, 0.6505, 0.8941], ["O", 0.4834, 0.0203, 0.7698], ["Ti", 0.1038, 0.153, 0.5377], ["O", 0.0726, 0.7452, 0.9527], ["Ti", 0.5802, 0.4946, 0.8], ["Ti", 0.4012, 0.8548, 0.5329], ["Ti", 0.2291, 0.8717, 0.8414], ["O", 0.4457, 0.6612, 0.6609], ["O", 0.3103, 0.866, 0.7014], ["O", 0.3016, 0.7484, 0.507], ["O", 0.4102, 0.9691, 0.4898], ["O", 0.3634, 0.3957, 0.9768], ["O", 0.1659, 0.2331, 0.812], ["Ti", 0.0284, 0.9031, 0.9328], ["Ti", 0.8755, 0.3946, 0.5458], ["O", 0.1352, 0.0805, 0.7225], ["O", 0.7895, 0.8396, 0.5743], ["O", 0.6092, 0.3757, 0.7575], ["O", 0.9969, 0.119, 0.857], ["O", 0.2138, 0.985, 0.7964], ["O", 0.7267, 0.9156, 0.8147], ["Ti", 0.9192, 0.3552, 0.6585], ["O", 0.7494, 0.0973, 0.9611], ["O", 0.9107, 0.0257, 0.7346], ["O", 0.6785, 0.1918, 0.5786], ["O", 0.873, 0.3821, 0.4787], ["O", 0.7008, 0.4325, 0.5412], ["O", 0.8695, 0.7322, 0.7567], ["O", 0.045, 0.9835, 0.5104], ["O", 0.419, 0.4326, 0.696], ["O", 0.5193, 0.0253, 0.9366], ["Ti", 0.8662, 0.5909, 0.8024], ["O", 0.4609, 0.4191, 0.8418], ["O", 0.9817, 0.2606, 0.5477], ["O", 0.5255, 0.6266, 0.8609], ["O", 0.5793, 0.9553, 0.549], ["O", 0.8494, 0.3795, 0.9746], ["O", 0.3065, 0.942, 0.886], ["O", 0.9152, 0.7069, 0.6662], ["Ti", 0.1015, 0.2506, 0.8784], ["O", 0.2272, 0.5922, 0.8836], ["Ti", 0.151, 0.8978, 0.6009], ["Ti", 0.3612, 0.2821, 0.8298], ["Ti", 0.3445, 0.5772, 0.8375], ["O", 0.1102, 0.0522, 0.5875], ["O", 0.2396, 0.4711, 0.8064], ["Ti", 0.3084, 0.4625, 0.7422], ["O", 0.5651, 0.957, 0.6355], ["O", 0.522, 0.7363, 0.5646], ["O", 0.6737, 0.5826, 0.6978], ["O", 0.6505, 0.5888, 0.9731], ["O", 0.0143, 0.2676, 0.9343], ["O", 0.466, 0.5129, 0.5126], ["O", 0.4756, 0.1646, 0.8419], ["O", 0.8209, 0.3699, 0.6095], ["Ti", 0.5969, 0.5787, 0.5394], ["Ti", 0.546, 0.5265, 0.6627], ["O", 0.8829, 0.9355, 0.9027], ["Ti", 0.8559, 0.0204, 0.856], ["O", 0.8305, 0.3577, 0.7102], ["O", 0.6833, 0.6476, 0.7985], ["O", 0.382, 0.2931, 0.7673]]}, "structure_after_r2scan": {"lattice_angstrom": [[10.9, 0.0, 0.0], [0.0, 10.9, 0.0], [0.0, 0.0, 30.233]], "sites_fractional": [["Ga", 0.0408, 0.0255, 0.4497], ["Ga", 0.2459, 0.2539, 0.4421], ["Ga", 0.9912, 0.4954, 0.4492], ["Ga", 0.2141, 0.704, 0.4567], ["Ga", 0.5123, 0.0321, 0.4488], ["Ga", 0.7602, 0.2669, 0.4491], ["Ga", 0.4573, 0.4722, 0.4518], ["Ga", 0.749, 0.7405, 0.4508], ["P", 0.1168, 0.3778, 0.4016], ["P", 0.3768, 0.1293, 0.4015], ["P", 0.1311, 0.8679, 0.4091], ["P", 0.3656, 0.6211, 0.4074], ["P", 0.6184, 0.3808, 0.4084], ["P", 0.8794, 0.1239, 0.409], ["P", 0.6239, 0.8778, 0.4096], ["P", 0.869, 0.6212, 0.404], ["Ga", 0.9966, 0.2469, 0.3599], ["Ga", 0.2498, 0.994, 0.361], ["Ga", 0.9992, 0.7515, 0.362], ["Ga", 0.2481, 0.4999, 0.3595], ["Ga", 0.5033, 0.2539, 0.3594], ["Ga", 0.7513, 0.9987, 0.3626], ["Ga", 0.4978, 0.7498, 0.3632], ["Ga", 0.7455, 0.499, 0.3602], ["P", 0.125, 0.125, 0.3155], ["P", 0.375, 0.375, 0.3155], ["P", 0.125, 0.625, 0.3155], ["P", 0.375, 0.875, 0.3155], ["P", 0.625, 0.125, 0.3155], ["P", 0.875, 0.375, 0.3155], ["P", 0.625, 0.625, 0.3155], ["P", 0.875, 0.875, 0.3155], ["Ga", 0.0, 0.0, 0.2704], ["Ga", 0.25, 0.25, 0.2704], ["Ga", 0.0, 0.5, 0.2704], ["Ga", 0.25, 0.75, 0.2704], ["Ga", 0.5, 0.0, 0.2704], ["Ga", 0.75, 0.25, 0.2704], ["Ga", 0.5, 0.5, 0.2704], ["Ga", 0.75, 0.75, 0.2704], ["P", 0.125, 0.375, 0.2253], ["P", 0.375, 0.125, 0.2253], ["P", 0.125, 0.875, 0.2253], ["P", 0.375, 0.625, 0.2253], ["P", 0.625, 0.375, 0.2253], ["P", 0.875, 0.125, 0.2253], ["P", 0.625, 0.875, 0.2253], ["P", 0.875, 0.625, 0.2253], ["Ga", 0.0, 0.25, 0.1803], ["Ga", 0.25, 0.0, 0.1803], ["Ga", 0.0, 0.75, 0.1803], ["Ga", 0.25, 0.5, 0.1803], ["Ga", 0.5, 0.25, 0.1803], ["Ga", 0.75, 0.0, 0.1803], ["Ga", 0.5, 0.75, 0.1803], ["Ga", 0.75, 0.5, 0.1803], ["P", 0.125, 0.125, 0.1352], ["P", 0.375, 0.375, 0.1352], ["P", 0.125, 0.625, 0.1352], ["P", 0.375, 0.875, 0.1352], ["P", 0.625, 0.125, 0.1352], ["P", 0.875, 0.375, 0.1352], ["P", 0.625, 0.625, 0.1352], ["P", 0.875, 0.875, 0.1352], ["Ga", 0.0049, 0.9998, 0.0915], ["Ga", 0.2507, 0.2448, 0.0875], ["Ga", 0.0006, 0.4991, 0.091], ["Ga", 0.2541, 0.7475, 0.0923], ["Ga", 0.4991, 0.0035, 0.0861], ["Ga", 0.751, 0.247, 0.0906], ["Ga", 0.5028, 0.4993, 0.0908], ["Ga", 0.747, 0.7511, 0.0892], ["P", 0.1138, 0.3709, 0.043], ["P", 0.3731, 0.1279, 0.0369], ["P", 0.1311, 0.8711, 0.0496], ["P", 0.3804, 0.6311, 0.0451], ["P", 0.6185, 0.3664, 0.0472], ["P", 0.8865, 0.1293, 0.0465], ["P", 0.6271, 0.8745, 0.0403], ["P", 0.8729, 0.6187, 0.0463], ["Ga", 0.9708, 0.2684, 0.9938], ["Ga", 0.2504, 0.9798, 0.998], ["Ga", 0.9952, 0.7534, 0.0082], ["Ga", 0.2722, 0.4764, 0.0117], ["Ga", 0.4797, 0.2862, 0.9932], ["Ga", 0.7841, 0.9856, 0.0035], ["Ga", 0.4849, 0.7622, 0.9952], ["Ga", 0.7474, 0.4854, 0.0051], ["O", 0.9536, 0.9434, 0.8083], ["O", 0.955, 0.635, 0.8495], ["O", 0.3843, 0.1399, 0.6939], ["O", 0.1309, 0.0129, 0.9542], ["O", 0.1332, 0.1594, 0.4719], ["O", 0.2449, 0.241, 0.5445], ["O", 0.7237, 0.7306, 0.8865], ["Ti", 0.6691, 0.0876, 0.5332], ["Ti", 0.6403, 0.6023, 0.913], ["O", 0.5325, 0.8975, 0.8571], ["Ti", 0.6353, 0.1378, 0.9234], ["O", 0.9866, 0.2014, 0.6578], ["Ti", 0.2977, 0.7147, 0.6761], ["O", 0.0597, 0.9115, 0.6537], ["O", 0.8237, 0.0424, 0.5265], ["O", 0.0385, 0.4642, 0.6432], ["Ti", 0.0032, 0.053, 0.682], ["O", 0.6314, 0.1497, 0.4767], ["O", 0.0964, 0.8237, 0.8766], ["Zr", 0.5061, 0.2635, 0.7106], ["Ti", 0.6826, 0.9928, 0.675], ["Ti", 0.6245, 0.8414, 0.5937], ["Ti", 0.9103, 0.8965, 0.5283], ["Ti", 0.8944, 0.8336, 0.6269], ["O", 0.2615, 0.2767, 0.8822], ["O", 0.016, 0.8108, 0.5768], ["O", 0.5919, 0.3501, 0.6553], ["O", 0.3464, 0.3552, 0.4753], ["O", 0.2409, 0.4864, 0.5701], ["O", 0.2492, 0.608, 0.7174], ["O", 0.4435, 0.5599, 0.7759], ["O", 0.9526, 0.2572, 0.7767], ["O", 0.9987, 0.5397, 0.9321], ["O", 0.9576, 0.5302, 0.5547], ["Ti", 0.5871, 0.0634, 0.813], ["Zr", 0.1017, 0.5694, 0.5964], ["Ti", 0.9083, 0.418, 0.9133], ["Zr", 0.0522, 0.0936, 0.784], ["Ti", 0.8349, 0.8939, 0.7663], ["O", 0.7753, 0.438, 0.8069], ["O", 0.5728, 0.2778, 0.943], ["O", 0.673, 0.6538, 0.495], ["O", 0.8733, 0.8238, 0.4792], ["O", 0.7031, 0.1629, 0.7846], ["O", 0.1925, 0.7127, 0.6272], ["Ti", 0.7724, 0.7129, 0.6981], ["Ti", 0.7813, 0.3092, 0.7655], ["O", 0.7549, 0.4828, 0.8993], ["Ti", 0.6307, 0.3468, 0.5954], ["O", 0.5162, 0.7444, 0.9349], ["O", 0.7109, 0.8739, 0.7214], ["O", 0.1615, 0.3773, 0.7332], ["O", 0.4709, 0.3368, 0.5731], ["Ti", 0.084, 0.3809, 0.7841], ["Zr", 0.3215, 0.0171, 0.7341], ["Ti", 0.3407, 0.3777, 0.5408], ["O", 0.8443, 0.9881, 0.6503], ["O", 0.9814, 0.5131, 0.7717], ["O", 0.9089, 0.8838, 0.9825], ["O", 0.6029, 0.5344, 0.6046], ["O", 0.3592, 0.87, 0.9731], ["O", 0.3116, 0.8998, 0.5797], ["O", 0.1007, 0.5957, 0.4767], ["O", 0.316, 0.7373, 0.8216], ["Ti", 0.6277, 0.7646, 0.8411], ["O", 0.0108, 0.3824, 0.8607], ["Ti", 0.4472, 0.8953, 0.9145], ["O", 0.6472, 0.1363, 0.6966], ["O", 0.718, 0.7837, 0.6451], ["O", 0.7107, 0.1067, 0.868], ["Ti", 0.0751, 0.6502, 0.8938], ["O", 0.4858, 0.0164, 0.7692], ["Ti", 0.1056, 0.1541, 0.5371], ["O", 0.0736, 0.7441, 0.9519], ["Ti", 0.5803, 0.4954, 0.8001], ["Ti", 0.4029, 0.8523, 0.5323], ["Ti", 0.2299, 0.8682, 0.8408], ["O", 0.4471, 0.6613, 0.6594], ["O", 0.3123, 0.8673, 0.6994], ["O", 0.3036, 0.7483, 0.5054], ["O", 0.4105, 0.971, 0.4906], ["O", 0.3639, 0.3937, 0.9751], ["O", 0.166, 0.234, 0.8107], ["Ti", 0.028, 0.9018, 0.9325], ["Ti", 0.875, 0.3944, 0.545], ["O", 0.1367, 0.0796, 0.7219], ["O", 0.7927, 0.837, 0.5736], ["O", 0.6099, 0.3744, 0.7575], ["O", 0.9961, 0.1196, 0.8558], ["O", 0.2133, 0.9826, 0.7958], ["O", 0.726, 0.915, 0.8134], ["Ti", 0.9178, 0.3529, 0.6573], ["O", 0.7529, 0.096, 0.96], ["O", 0.9121, 0.0252, 0.7338], ["O", 0.6694, 0.1888, 0.5791], ["O", 0.8723, 0.3817, 0.4785], ["O", 0.6984, 0.4268, 0.54], ["O", 0.8696, 0.7322, 0.756], ["O", 0.0483, 0.9831, 0.5097], ["O", 0.4201, 0.4339, 0.6957], ["O", 0.5182, 0.0264, 0.9373], ["Ti", 0.8666, 0.5903, 0.8016], ["O", 0.4553, 0.4199, 0.8412], ["O", 0.9844, 0.2629, 0.5472], ["O", 0.5278, 0.6239, 0.86], ["O", 0.5859, 0.9482, 0.5464], ["O", 0.8496, 0.379, 0.9739], ["O", 0.3078, 0.9406, 0.8846], ["O", 0.9175, 0.7073, 0.6655], ["Ti", 0.0996, 0.2505, 0.8785], ["O", 0.2267, 0.5893, 0.8832], ["Ti", 0.1542, 0.8977, 0.6002], ["Ti", 0.358, 0.28, 0.8289], ["Ti", 0.3431, 0.5738, 0.8378], ["O", 0.113, 0.0518, 0.5866], ["O", 0.2364, 0.4739, 0.8049], ["Ti", 0.3086, 0.4647, 0.7417], ["O", 0.5689, 0.9572, 0.6335], ["O", 0.5225, 0.7336, 0.5639], ["O", 0.6762, 0.5815, 0.6978], ["O", 0.6503, 0.5874, 0.9722], ["O", 0.0142, 0.267, 0.9337], ["O", 0.4658, 0.5162, 0.5118], ["O", 0.4734, 0.1641, 0.8402], ["O", 0.8191, 0.3661, 0.6085], ["Ti", 0.5985, 0.577, 0.5391], ["Ti", 0.5487, 0.5273, 0.6623], ["O", 0.8837, 0.9333, 0.9011], ["Ti", 0.8553, 0.0207, 0.8554], ["O", 0.8295, 0.3559, 0.709], ["O", 0.6819, 0.6471, 0.7973], ["O", 0.3803, 0.295, 0.7664]]}, "definitions": "The barrier for holes is the channel's valence edge less the insulator's, and that for electrons is the insulator's conduction edge less the channel's. By our own rule, the glass's valence edge passes over one filled level for every 20 anions, which in oxides usually puts it 0.2 to 0.7 eV under the highest, and with nitrogen can put it further. Its conduction edge passes over up to as many empty levels that are spread over fewer than ten atoms.", "run_times": ["r²SCAN and HSE06 on the channel's crystal in our DFT code (8 atoms): 15 s on 16 vCPUs (AMD EPYC).", "melt, quench and vibrations of the glass with PET-MAD, 6 runs (102 atoms): 1,871 to 3,181 s each on 4 vCPUs (AMD EPYC).", "r²SCAN relaxation of the glass in our DFT code, 6 runs (102 atoms): 281 to 571 s each on 16 vCPUs (AMD EPYC, Intel Xeon).", "levels of the glass in our DFT code, once with HSE06 and twice with dielectric-dependent PBE0, 6 runs (102 atoms): 290 to 470 s each on 16 vCPUs (AMD EPYC, Intel Xeon).", "melt and quench of the insulator on the channel with PET-MAD, 10 runs (220 atoms): 668 to 1,738 s each on 16 vCPUs (AMD EPYC, Intel Xeon).", "r²SCAN relaxation of the stack in our DFT code, 10 runs (220 atoms): 208 to 366 s each on 16 vCPUs (Intel Xeon)."]}